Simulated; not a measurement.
{"formula": "InGaP2", "space_group": "P-4m2", "property": "core-level binding energy in X-ray photoemission", "of": {"line": "In 3d5/2"}, "method": {"name": "HSE06 without the valence electrons' spin–orbit coupling, with a core electron taken out of one atom in a supercell of 32 atoms, and the valence electrons relaxed (ΔSCF)", "program": "dft", "known_error": "In our tests without moments, this calculation in HSE06 put 15 measured lines of elements past Ti too low by 0.4 to 2.8 eV, so only differences between one element's crystals should be set against measurements."}, "notes": ["The hole leaves the supercell charged. The DFT code adds 0.24 eV for its periodic images, with the electrons' permittivity of 9.6 to 9.7 that it gives in r²SCAN.", "Counted from the valence band's top, an energy tells as much of that top as of the atom's charge, and a spectrum that is counted from the Fermi level would lie higher.", "The energies are the calculation's own, with no measured line to set their scale. In the supercell, the DFT code's search for a lower state of the electrons was off. Satellites, vibrations and surfaces are left out.", "The remaining notes are on the crystal's structure and ground state.", "The gap in r²SCAN is typically 20 to 30% too narrow, by our tests."], "caution": "The crystal's structure or ground state is in some doubt; see the notes after the results.", "values": {"binding_energy_from_the_valence_band_top_eV": 441.13, "counted_from": "the valence band's top"}, "structure": {"cell": {"a": 4.002, "c": 5.718}, "sites": [["In", "1a", 0, 0, 0], ["Ga", "1c", 0.5, 0.5, 0.5], ["P", "2g", 0, 0.5, 0.2714]], "relaxed_in": "r²SCAN", "starting_structure": "an ordered model of a disordered alloy, made by putting other elements into a structure from the Materials Project or the Crystallography Open Database and relaxing it with the learned potential PET-OMat"}, "ground_state": {"method": "r²SCAN", "program": "dft", "energy_above_hull_meV_per_atom": 29, "magnetic_order": "none"}, "notes_on_the_results": {"notes": ["The same calculation in plain r²SCAN gives 443.74 eV. Part of that difference is the core's own, and alike in all of the element's crystals.", "The remaining notes are on the crystal's structure and ground state.", "Another structure of this formula, one from Alexandria in space group I-42d, lies 17 meV per atom below the crystal."]}, "run_times": {"this_property": ["HSE06 single point (4 atoms, 128 k-points): 7 s on 16 vCPUs (AMD EPYC).", "r²SCAN DFPT permittivity and Born charges with their ground state (4 atoms, 245 k-points, 1,521-point k-mesh for the density and further k-points of its own for the field's response): 58 s on 4 vCPUs (AMD EPYC).", "pydefect, image-charge correction: 2 s on 4 vCPUs (AMD EPYC).", "HSE06 ΔSCF core-level binding energy from a ground state and a spin-polarised core-hole run (32 atoms, 16 k-points): 9.7 min on 16 vCPUs (AMD EPYC).", "r²SCAN single point (4 atoms, 128 k-points): 3 s on 4 vCPUs (AMD EPYC).", "r²SCAN ΔSCF core-level binding energy from a ground state and a spin-polarised core-hole run (32 atoms, 16 k-points): 30 s on 16 vCPUs (AMD EPYC).", "Together these used 2.8 vCPU-hours."]}}